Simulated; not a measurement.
{"formula": "BaSc2Sb2", "space_group": "I4/mmm", "property": "Bader charges", "method": {"name": "r²SCAN+rVV10, with Bader's analysis of the density", "program": "our DFT code", "known_error": "In our tests on over 100 crystals, our DFT code's and VASP's mean charges of an element differed by 0.01 e in the median, and by about 0.3 e at most, in perchlorates, where our DFT code's match a calculation with all the electrons."}, "notes": ["A Bader charge is not an oxidation state: in a salt it's usually smaller, and in an alloy it also counts how the atoms share the space.", "Our own script averages the atoms' charges, and gives any maximum of the density on a bond between two like atoms of a non-metal or metalloid to those atoms.", "Electrons between the atoms, as in an electride, count as an atom's unless the density has a maximum there.", "The values leave out spin–orbit coupling.", "The remaining notes are on the crystal's structure and ground state.", "r²SCAN+rVV10 can give a metal moments that are too large, or that the real one lacks, and can choose the wrong order."], "caution": "The crystal's structure or ground state is in some doubt; see the notes after the results.", "values": {"mean_charges_e": {"Ba": 1.33, "Sc": 1.32, "Sb": -1.98}, "mean_basin_volumes_Å3": {"Ba": 30.4, "Sc": 14.7, "Sb": 47.5}}, "structure": {"cell": {"a": 4.631, "c": 14.446}, "sites": [["Ba", "2a", 0, 0, 0], ["Sc", "4d", 0, 0.5, 0.25], ["Sb", "4e", 0, 0, 0.3726]], "relaxed_in": "r²SCAN+rVV10", "starting_structure": "a calculated one from the Alexandria database"}, "ground_state": {"method": "r²SCAN+rVV10", "program": "our DFT code", "energy_above_hull_meV_per_atom": 67, "magnetic_order": "ferromagnetic", "kind_of_order_is_decided_in_this_method": false}, "notes_on_the_results": {"notes": ["The remaining notes are on the crystal's structure and ground state.", "The magnetic order is undecided, since the lowest states are too close to rank with confidence."]}, "run_times": {"this_property": ["Our DFT code, r²SCAN+rVV10 single point with Bader charges (5 atoms, 576 k-points, spin-polarised): 51 s on 4 vCPUs (AMD EPYC)."]}}